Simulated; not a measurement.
{"formula": "YAuSi", "space_group": "P6_3/mmc", "property": "optical response and colour of a metal", "method": {"name": "r²SCAN", "program": "dft", "known_error": "In our tests on 21 metals, its reflectance near 633 nm missed the measured one by 4 percentage points in the median, but by 19 to 28 in copper, TiN and AuAl₂, and in an earlier test by 38 in VN."}, "notes": ["The spectrum is that of independent particles, without local fields or spin–orbit coupling. The free electrons' damping isn't calculated, but taken as 0.1 eV. The transitions between bands are smeared by 0.1 eV, and their lifetimes, which would smooth peaks and dips, are left out.", "A reflectance is a flat surface's at normal incidence, and the colour is that of its mirror reflection in daylight. They and ε are means over polarisations. The film is free-standing and has that mean ε, and the sunlight is AM1.5G. The sphere is far smaller than the wavelength, and a value for a range is a mean over photon energy.", "r²SCAN puts the filled d bands of Au too high, so any transitions from them begin too low, in a true metal by some tenths of an eV.", "The lowest plasmon is taken as the first energy at which ε₁ rises through zero with an ε₂ under 2, or under 5 if that zero is sharp. The strongest peak of energy loss can lie far higher. Over 8 eV ε₁ often grazes zero, so the plasmon can be many eV wide, and another zero could have counted. Its energy hasn't been tested against measurement.", "The remaining notes are on the crystal's structure and ground state.", "A measured crystal that otherwise matches it is reported with a distortion to a lower symmetry, which the calculated one lacks."], "values": {"unscreened_plasma_energy_of_free_electrons_eV": 3.64, "least_unscreened_plasma_energy_over_polarisations_eV": 3.3, "polarisation_of_plasmon_and_onset": "across c", "lowest_plasmon_eV": 14.35, "interband_onset_eV": null, "reflectance_percent": {"450 nm": 33, "550 nm": 46, "633 nm": 57, "650 nm": 58}, "permittivity_at_633_nm": {"ε1": -7.0, "ε2": 15}, "interband_ε2": {"0.5 eV": 33, "0.75 eV": 41, "1 eV": 28, "1.25 eV": 23, "1.5 eV": 17, "2 eV": 13, "3 eV": 8.1, "5 eV": 11}, "plasmonic_quality_−ε1/ε2_at_633_nm": 0.46, "colour_CIELAB": {"L*": 74, "a*": 6, "b*": 16, "C*": 17}, "sunlight_absorbed_by_an_opaque_piece_percent": 48, "daylight_through_a_10_nm_film_percent": 41, "width_of_hyperbolic_range_eV": 0.0, "absorption_of_a_small_sphere_in_water_um2_per_um3": {"400 to 700 nm": 22, "700 to 1350 nm": 6.2}, "mean_interband_ε2_from_800_to_2500_nm": 30}, "structure": {"cell": {"a": 4.248, "c": 7.941}, "sites": [["Y", "2a", 0, 0, 0], ["Au", "2c", "1/3", "2/3", 0.25], ["Si", "2d", "1/3", "2/3", 0.75]], "relaxed_in": "r²SCAN", "starting_structure": "a calculated one from the Open Quantum Materials Database"}, "ground_state": {"method": "r²SCAN", "program": "dft", "energy_above_hull_meV_per_atom": 0, "magnetic_order": "none"}, "notes_on_the_results": {"notes": ["The free electrons' plasma energy is 3.64 eV (3.8 across c and 3.3 along c). The plasmon is given for light polarised across c, where the crystal conducts best. That polarisation's ε₁ first rises through zero at 1.09 eV, but with an ε₂ of 24 that is too damped to count as a plasmon. The lowest zero that is sharp, or has little loss, is the plasmon at 14.35 eV.", "Up to 8 eV, the mean ε₂ of the transitions between bands has local peaks of 42 at 0.7 eV and 11 at 4.0 eV. For light polarised across c, the ε₂ of the transitions between bands is already over 1 at 0.3 eV, the lowest energy that is looked at, so no onset is given. A clear window, in which it stays under 1 just above the plasmon, is looked for only where the plasmon lies under 5 eV.", "At 633 nm, by axis, ε is −9.6 + 19i across c and −1.8 + 7.1i along c. Depending on the polarisation, it reflects 64% across c and 43% along c, a contrast of 21 points.", "Between 0.5 and 5 eV, a small sphere of it in water absorbs with its most prominent peak at 2.40 eV, where its cross-section for each volume is 28 μm² per μm³ and ε is −1.3 + 8.5i for the polarisation that absorbs most. By 5 eV that cross-section has risen further, to 44. The sphere's plasmon needs ε₁ near −3.5 and a small ε₂.", "From 5.01 eV to 6.26 eV, ε₁ is negative for one polarisation and positive for another, and that is the widest of several such stretches. But to count as hyperbolic it has to be larger in size than ε₂ in both, and no such range is 0.05 eV wide. Within that stretch it comes nearest at 6.12 eV, where ε is −3.7 + 7.0i across c and 2.8 + 7.3i along c."]}, "run_times": {"this_property": ["r²SCAN single point with independent-particle optics (6 atoms, 600 k-points, 81 bands, k·p interpolation between the k-points): 42 s on 4 vCPUs (AMD EPYC)."]}}